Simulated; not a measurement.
{"formula": "Na2O2", "space_group": "P-62m", "property": "the formation energy and the cohesive energy", "method": {"name": "the RPA on formation and cohesion, starting from the crystal as relaxed in r²SCAN", "program": "VASP 6.6.1", "as_run": ["VASP calculated the energy by the RPA, with exact exchange, on r²SCAN's orbitals, for the structure that r²SCAN relaxed, and moved no atom."], "by_quantity": ["formation energy, cohesive energy: RPA"], "in_general": "Exact exchange plus correlation in the random-phase approximation (RPA), on r²SCAN's orbitals, for the relaxed crystal, its elements and most free atoms, without vibrations. It takes metals and magnets. In our tests it missed 41 measured formation enthalpies by 0.05 eV per atom on average, and r²SCAN by 0.07. Twelve light insulators' cohesive energies were 0.1 to 0.4 eV per atom below the measurements in Goldzak et al. (2022). VASP gives the exchange and correlation energies. In a second check, our DFT code repeats them for the crystal and most elements, but no free atom. Our own scripts combine and extrapolate runs with several cutoffs, k-meshes, boxes and frozen cores.", "caveats": ["In our tests the RPA bound most nonmagnetic oxides and fluorides too weakly, usually by under 0.1 eV per atom, and at worst by about 0.2.", "The error is judged from the changes with the k-mesh and from tests against a second program. The cohesive energy's error also has an allowance for the free atoms, which is largest, and partly a guess, for an open d shell. Both errors leave out the RPA's own error.", "The RPA's orbitals, r²SCAN's and not PBEsol's, were chosen here partly because they matched measured energies and volumes slightly better, in tests that may have included this crystal.", "In our tests on seven salts of Na, the RPA's formation energies on r²SCAN's orbitals were lower in VASP than in a second program, by 0.02 to 0.04 eV per atom."]}, "notes": ["VASP calculated the energy by the RPA, with exact exchange, on r²SCAN's orbitals, for the structure that r²SCAN relaxed, and moved no atom.", "The error is judged from the changes with the k-mesh and from tests against a second program. The cohesive energy's error also has an allowance for the free atoms, which is largest, and partly a guess, for an open d shell. Both errors leave out the RPA's own error. Between two forms of one formula the elements cancel, which usually leaves an error of 0.01 to 0.025 eV per atom. The calculations went as far as 27 k-points for Na₂O₂, with reduced cutoffs on the finest mesh."], "caution": "Some of these results are doubtful; see the notes after them.", "structure": {"cell": {"a": 6.156, "c": 4.435}, "sites": [["Na", "3f", 0.2999, 0, 0], ["Na", "3g", 0.6343, 0, 0.5], ["O", "2e", 0, 0, 0.3289], ["O", "4h", "1/3", "2/3", 0.1732]], "relaxed_in": "r²SCAN", "starting_structure": "a measured one from the Crystallography Open Database"}, "values": {"formation_energy_by_the_RPA_in_eV_per_atom": -1.31, "cohesive_energy_by_the_RPA_in_eV_per_atom": 3.04}, "notes_on_the_results": {"notes": ["Formation energy by the RPA: −1.31 ± 0.04 eV per atom, from bcc Na (space group Im-3m) and O₂ molecules, whose energies were found beforehand. In our tests on seven salts of Na, the RPA's formation energies on these orbitals were 0.02 to 0.04 eV per atom lower in VASP than in our DFT code, or 0.04 to 0.09 eV for each Na atom. Solid Na is as r²SCAN+rVV10 relaxed it.", "r²SCAN itself gives a formation energy of −1.197 eV per atom. In our tests the RPA bound most nonmagnetic oxides and fluorides too weakly, usually by under 0.1 eV per atom, and at worst by about 0.2.", "Cohesive energy by the RPA: 3.04 ± 0.05 eV per atom, from free atoms, without zero-point motion. For comparison, it gives 1.00 for bcc Na and 2.46 for O₂ molecules, in eV per atom.", "r²SCAN itself gives a cohesive energy of 3.16 eV per atom. On the same structure as the RPA, exact exchange alone gives 1.4 eV per atom."], "on_the_method": {"caveats": ["Formation energy by the RPA: −1.31 ± 0.04 eV per atom, from bcc Na (space group Im-3m) and O₂ molecules, whose energies were found beforehand. In our tests on seven salts of Na, the RPA's formation energies on these orbitals were 0.02 to 0.04 eV per atom lower in VASP than in our DFT code, or 0.04 to 0.09 eV for each Na atom."], "uncertainty_of_the_calculation": {"formation energy": "0.04 eV per atom", "cohesive energy": "0.05 eV per atom"}}}, "run_times": {"this_calculation": ["Choice of k-meshes: 1 s on 4 vCPUs (Intel Xeon).", "VASP, r²SCAN ground state, 4 runs (12 atoms): from 17 s (2×2×2 k-mesh) to 68 s (432 k-points) on 16 vCPUs (AMD EPYC), summing to 2.0 min.", "VASP, RPA@r²SCAN total energy with its ground state (12 atoms, 2×2×2 k-mesh, 540 eV cutoff, all bands, 360 eV response cutoff): 35 min on 32 vCPUs (AMD EPYC).", "VASP, RPA@r²SCAN total energy at reduced cutoffs with its ground state, 2 runs (12 atoms, 400 eV cutoff, bands to 220 eV, 150 eV response cutoff): 2.8 min (12 k-points) and 3.9 min (2×2×2 k-mesh) on 16 vCPUs (AMD EPYC).", "VASP, RPA@r²SCAN total energy at reduced cutoffs with its ground state (12 atoms, 3×3×3 k-mesh, 400 eV cutoff, bands to 220 eV, 150 eV response cutoff): 7.2 min on 32 vCPUs (AMD EPYC).", "Together these used 25 vCPU-hours."]}}